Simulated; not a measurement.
{"formula": "Ba3Al2N4", "space_group": "Pnna", "property": "band gap under pressure", "method": {"name": "r²SCAN, from cells of slightly less and more volume with the shape and atoms relaxed, at 0 K", "program": "dft", "known_error": "In our tests of r²SCAN on nine mostly stiff crystals without moments, the gap's dE/d ln V was on average 1.0 eV from the measured one and its dE/dP 7 meV per GPa, though a soft crystal's error per GPa can be many times that."}, "notes": ["The remaining notes are on the crystal's structure and ground state.", "The gap in r²SCAN is typically 20 to 30% too narrow, by our tests."], "values": {"gap_slope_with_pressure_meV_per_GPa": 29.5, "gap_slope_with_log_volume_eV": -2.45, "least_direct_gap_slope_with_log_volume_eV": -2.05, "hydrostatic_bulk_modulus_GPa": 83.0}, "structure": {"cell": {"a": 6.208, "b": 10.192, "c": 10.07}, "sites": [["Ba", "4c", 0.25, 0, 0.0925], ["Ba", "8e", 0.1174, 0.156, 0.4144], ["Al", "4c", 0.25, 0, 0.7682], ["Al", "4d", 0.6736, 0.25, 0.25], ["N", "8e", 0.0354, 0.0991, 0.6721], ["N", "8e", 0.1436, 0.6452, 0.633]], "relaxed_in": "r²SCAN", "starting_structure": "a calculated one from the Materials Project"}, "ground_state": {"method": "r²SCAN", "program": "dft", "energy_above_hull_meV_per_atom": 0, "band_gap_eV": 2.03, "magnetic_order": "none"}, "notes_on_the_results": {"notes": ["With 2% less and more volume (steps of 0.02 in ln V), and the shape and atoms relaxed, the pressure changes by +1.74 and −1.58 GPa, which is a bulk modulus of 83.0 GPa. Each 1% of volume changes a by 0.26%, b by 0.30% and c by 0.43%.", "The r²SCAN gap changes by +48 meV when squeezed and by −50 meV when stretched, so dE/d ln V is −2.45 eV and dE/dP is 29.5 meV per GPa.", "The least direct gap changes by +40 meV when squeezed and by −42 meV when stretched, so its dE/d ln V is −2.05 eV and its dE/dP is 24.6 meV per GPa."]}, "run_times": {"this_property": ["r²SCAN relaxation in a fixed cell, 6 runs (36 atoms, 60 k-points): from 21 s (1 step) to 35 s (4 steps) on 16 vCPUs (AMD EPYC), summing to 2.9 min.", "r²SCAN single point with band energies, 3 runs (36 atoms, 16 k-points, bands at 70 k-points): 20 to 30 s each on 16 vCPUs (AMD EPYC), summing to 77 s.", "Together these used 66 vCPU-minutes."]}}